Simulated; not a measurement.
{"title": "Diffusion of Li through Nb₄N₃, by Nb vacancies", "series": ["Guests in Nb₄N₃, on the Nb site", "Li in conducting nitrides, on a metal's site"], "method": "Plane-wave PAW DFT in our DFT code, in a neutral periodic cell of the ideal crystal, of fixed size, at 0 K, with no zero-point energy or spin–orbit coupling. The learned potential PET-OMat-S 1.0 proposed starting structures, and gives none of the values. r²SCAN relaxed them with quicker settings: a 2×2×2 k-mesh, a smearing of 0.2 eV, coarser grids, larger cores for a host's late metals, and plane waves that fade out around 390 eV. r²SCAN's energies are single points at those structures, on a 6×6×6 mesh (interpolated from a coarser one) with that cutoff at 510 eV and a search for lower electronic and magnetic states, and are extrapolated from a smearing of 0.1 eV to none. PBEsol, RPBE and optB86b-vdW gave single points on the coarse mesh, with spin only where r²SCAN has moments and with those structures stretched to each one's own lattice, and take r²SCAN's correction for the mesh.", "search": "The potential found 20 forms and tried 66 paths between them. r²SCAN then made 17 relaxations, screened the saddles that could matter by single points, and made 13 climbing-image elastic bands, from bent starts. No saddle's vibrations were calculated. The search allows one vacancy, within 5.5 Å of the guest, and at most one host atom on a wrong site, so it leaves out clusters of vacancies. This is diffusion through the perfect lattice, while in a real film grain boundaries are often much faster.", "definitions": "The migration barrier is the highest saddle of the lowest path found on which the guest can travel without end, over the defect's lowest form. The pair has to travel as a whole, so the vacancy must also get round the guest, or leave it and come back. A binding energy is positive where the two attract. The activation energies are the highest saddle over the lone guest on its site, with and without the cost of making the vacancy, and hold at low temperature while few guests are paired. But where a vacancy costs less than the binding energy, most guests on these sites are paired in equilibrium, so the one with equilibrium vacancies counts from the pair, and equals the migration barrier. Clusters aren't allowed for. A guest that prefers another sort of site has to pay that difference too. A removed host atom goes to a reservoir at either of two limits. Each is where the host meets that pure element (body-centred cubic Nb; N₂ gas) or, if that comes first, where the other element's vacancies cost nothing. Each method has its own limits, which are named as in r²SCAN. These are outer bounds, which ignore antisites, the host's other compounds and any that the guest would form. A relaxation volume is by how much the defect would swell the crystal at a fixed shape (which the bulk modulus also assumes), and directions are on the conventional cell's three axes.", "known_errors": "Against measurements, the main method's activation energies with equilibrium vacancies, taken at a pure element's chemical potential or midway between the two and not at these records' narrower limits, were 51% off on average (2.25 eV, and at worst 101% too high, for Mo in MoSi₂) for 10 cases in TiC, ZrC, NbC, NiAl, MoSi₂, TiSi₂, CoSi₂ and TiN, and 9 were too high. That misses our mark for the values. The other functionals erred alike. The cell's size and the search's limits explain a part. The rest, which wasn't tested, is probably that real samples are off stoichiometry, and diffuse by clusters of defects or along boundaries. So diffusion in a real film may be many decades faster. The barrier wasn't checked apart from the other terms. In tests, a final mesh 1.6 times as dense moved 9 barriers by 0.01 eV on average (0.4% of their size, and 0.03 eV at most), and 21 vacancies' formation energies by 0.03 eV on average (1.4% of their size, and 0.13 eV at most). Cells of twice the size moved 14 barriers by 0.09 eV on average (3.0% of their size, and 0.39 eV at most), and 12 vacancies' formation energies by 0.07 eV on average (2.3% of their size, and 0.29 eV at most). VASP in our DFT code's place moved 7 barriers by 0.01 eV on average (0.3% of their size, and 0.02 eV at most), and 4 vacancies' formation energies by 0.01 eV on average (0.3% of their size, and 0.02 eV at most). The search can miss a lower path or form. Of 53 routes that a test searched again, twice as hard and with other potentials, 4 ended with a saddle or a resting form over 0.1 eV lower, and 2 with one that much higher, by up to 23% of the barrier. Binding energies are less sure in proportion. The denser mesh moved 7 of them by 0.03 eV on average (9% of their size, and 0.06 eV at most), and the larger cells moved 10 by 0.04 eV (10%, and 0.14 eV at most).", "host": {"name": "Nb₄N₃", "structure": "Nb₄N₃ type, which is rock salt with ordered vacancies on a quarter of the nitrogen sites", "space_group": "I4/mmm (139)", "r²SCAN lattice constants, Å": [4.396, 4.396, 8.615], "r²SCAN bulk modulus, GPa": 299, "supercell": "112 sites, at least 12.31 Å from their images", "formation energy, eV per atom": {"r²SCAN": -1.13, "PBEsol": -1.17, "RPBE": -0.84, "optB86b-vdW": -1.16}, "r²SCAN mean Bader charges, e": {"Nb": 1.36, "N": -1.82}, "r²SCAN chemical potentials, in eV from the pure elements'": {"Nb-rich (where N vacancies cost nothing)": {"Nb": -0.1, "N": -2.51}, "N-rich (where Nb vacancies cost nothing)": {"Nb": -1.73, "N": -0.34}}}, "values": {"migration barrier, eV": {"r²SCAN": 3.58, "PBEsol": 3.44, "RPBE": 3.29, "optB86b-vdW": 3.38}, "vacancy's formation energy, eV": {"against pure Nb": {"r²SCAN": 1.73, "PBEsol": 2.21, "RPBE": 1.45, "optB86b-vdW": 2.07}, "Nb-rich (where N vacancies cost nothing)": {"r²SCAN": 1.63, "PBEsol": 2.2, "RPBE": 1.37, "optB86b-vdW": 2.05}, "N-rich (where Nb vacancies cost nothing)": {"r²SCAN": 0.0, "PBEsol": 0.16, "RPBE": 0.0, "optB86b-vdW": 0.04}}, "activation energy with equilibrium vacancies, eV": {"Nb-rich (where N vacancies cost nothing)": {"r²SCAN": 5.2, "PBEsol": 5.66, "RPBE": 4.68, "optB86b-vdW": 5.45}, "N-rich (where Nb vacancies cost nothing)": {"r²SCAN": 3.58, "PBEsol": 3.62, "RPBE": 3.31, "optB86b-vdW": 3.44}}, "binding energy of the lowest pair, eV": {"r²SCAN": 0.01, "PBEsol": -0.03, "RPBE": -0.02, "optB86b-vdW": -0.02}, "activation energy at a fixed concentration of vacancies, eV": {"r²SCAN": 3.57, "PBEsol": 3.46, "RPBE": 3.31, "optB86b-vdW": 3.4}, "the path's highest hop that moves the guest": {"in which": "the guest moves 2.81 Å", "its top over the lowest pair, eV": {"r²SCAN": 1.53, "PBEsol": 1.59, "RPBE": 1.42, "optB86b-vdW": 1.56}}, "directions": "That barrier is for travel within the (0 0 1) plane or any equivalent. A vacancy that goes further than 5.5 Å from the guest wasn't tried, and might open more directions at that barrier.", "migration barrier in all three dimensions (an upper bound), eV": {"r²SCAN": 4.29, "PBEsol": 4.27, "RPBE": 4.0, "optB86b-vdW": 4.23}, "agreement": "r²SCAN, PBEsol, RPBE and optB86b-vdW put the migration barrier from 3.29 to 3.58 eV, a spread of 8% of r²SCAN's value."}, "rates": {"about": "Each is log₁₀ of a rate in s⁻¹, as ν exp(−E/kT) with that functional's energy. ν is 4.2 THz, the frequency in a sine-shaped well of the limiting hop's r²SCAN height, length and mass. That leaves out the entropy and the number of equivalent hops, which can add two or more decades, and an error of 0.1 eV is 0.75 decades at 400 °C.", "one pair's passages over the highest saddle": {"100 °C": {"r²SCAN": -35.7, "PBEsol": -33.8, "RPBE": -31.8, "optB86b-vdW": -33.0}, "400 °C": {"r²SCAN": -14.2, "PBEsol": -13.1, "RPBE": -12.0, "optB86b-vdW": -12.7}, "800 °C": {"r²SCAN": -4.2, "PBEsol": -3.5, "RPBE": -2.8, "optB86b-vdW": -3.2}}}, "the lowest form, in r²SCAN": {"form": "The guest is on a site of Nb, 0.07 Å from its centre. Empty site: Nb (4.2 Å from the guest).", "guest's nearest atoms' distances, Å": {"N": [2.18, 2.18, 2.18, 2.18, 2.2]}, "guest's Bader charge, e": 0.88, "guest's Bader volume, Å³": 2.9, "guest's moment, μB": 0.0, "relaxation volume, Å³": -5.8, "atoms around the guest (x y z from it, Å)": "N -2.18 0.00 0.00; N 0.00 -2.18 0.00; N 0.00 2.18 0.00; N 2.18 0.00 0.00; N 0.00 0.00 2.20; Nb -2.18 0.00 2.14; Nb 0.00 -2.18 2.14; Nb 0.00 2.18 2.14; Nb 2.18 0.00 2.14; Nb -2.16 -2.16 0.09; Nb 2.16 2.16 0.09; Nb -2.16 2.16 0.09; Nb 2.16 -2.16 0.09; Nb -2.28 0.00 -2.16; Nb 0.00 -2.28 -2.16; Nb 0.00 2.28 -2.16; Nb 2.28 0.00 -2.16"}, "the highest saddle, in r²SCAN": {"on a hop in which": "an atom of Nb moves 2.95 Å", "that atom's nearest atoms' distances, Å": {"N": [1.99, 2.18, 2.45], "Nb": [2.54]}, "guest's nearest atoms' distances, Å": {"N": [2.08, 2.09, 2.17, 2.24, 2.36], "Nb": [2.68]}, "guest's Bader charge, e": 0.88, "guest's Bader volume, Å³": 2.9, "guest's moment, μB": 0.0, "relaxation volume, Å³": -4.3, "atoms around the guest (x y z from it, Å)": "N -0.10 2.08 0.03; N 2.09 -0.07 0.02; N -0.15 -0.15 2.16; N -0.20 -2.23 0.09; N -2.35 0.09 -0.07; Nb -1.95 -1.45 1.13; Nb 2.06 2.11 0.10; Nb -0.07 2.03 2.16; Nb 2.08 -0.08 2.16; Nb -0.11 2.16 -2.12; Nb 2.15 -0.07 -2.14; Nb 2.06 -2.25 0.08; Nb -0.16 -2.30 -2.09; Nb -2.26 2.16 0.02; Nb -2.34 -0.10 -2.18; Nb 0.12 -2.32 2.31"}, "path": {"about": "Energies here are r²SCAN's with the quicker settings, over form A, which is the lowest with the final ones. These hops can be repeated without end, and each round advances the guest by 2.2 Å along [1 0 0] on average.", "forms": {"A": {"energy, eV": 0.0, "form": "The guest is on a site of Nb, 0.07 Å from its centre. Empty site: Nb (4.2 Å from the guest)."}, "B": {"energy, eV": 0.56, "form": "The guest is on a site of Nb, 0.19 Å from its centre. Empty site: Nb (3.0 Å from the guest)."}, "C": {"energy, eV": 1.12, "form": "The guest is on a site of Nb, 0.21 Å from its centre. Empty site: Nb (3.0 Å from the guest)."}}, "hops": [{"from": "B", "to": "C", "in which": "an atom of Nb moves 2.95 Å", "top, eV": 3.55}, {"from": "C", "to": "B", "in which": "an atom of Nb moves 2.95 Å", "top, eV": 3.55}, {"from": "B", "to": "B", "in which": "the guest moves 2.81 Å", "top, eV": 1.55}]}, "run_times": ["r²SCAN relaxation of the perfect supercell, in our DFT code (112 atoms): 61 s on 16 vCPUs (AMD EPYC).", "r²SCAN single points at the full cutoff, on the fine mesh with a search for lower electronic states, and on the coarse mesh, in our DFT code, 2 runs (111 to 112 atoms): 877 to 1,091 s each on 16 vCPUs (AMD EPYC).", "single points in PBEsol, RPBE, optB86b-vdW, in our DFT code, 2 runs (111 to 112 atoms): 123 to 143 s each on 8 vCPUs (AMD EPYC).", "relaxations of a reference crystal or molecule in each functional, in our DFT code, 8 runs (1 to 7 atoms): 4 to 106 s each on 8 vCPUs (AMD EPYC).", "a search for forms and paths with the learned potential PET-OMat-S 1.0, which only proposes structures (111 atoms): 453 s on 8 vCPUs (AMD EPYC).", "a stretch of the search for the lowest path, which is many r²SCAN relaxations and elastic bands, in our DFT code (111 atoms): 253 s on one H100.", "r²SCAN single points at the full cutoff, on the fine mesh with a search for lower electronic states, and on the coarse mesh, in our DFT code, 7 runs (111 to 112 atoms): 42 to 63 s each on one H100.", "single points in PBEsol, RPBE, optB86b-vdW, in our DFT code, 2 runs (111 to 112 atoms): 12 to 65 s each on one H100.", "a search for single sites' forms with the learned potential PET-OMat-S 1.0, which only proposes structures, 2 runs (111 to 112 atoms): 118 to 933 s each on 4 vCPUs (AMD EPYC).", "r²SCAN relaxations of one site, in our DFT code, 2 runs (111 to 112 atoms): 191 to 590 s each on 8 vCPUs (AMD EPYC, AMD EPYC 9755)."]}